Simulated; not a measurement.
{"fragment": "SiCl", "formula": "SiCl", "covered_by": "O*, 18 in the cell, or 14.5 a nm²", "face": "tetragonal WSi₂(112)", "about": "Part of a network of reactions for the thermal atomic layer deposition of WSi2 on itself. The slab was cut from the crystal at rev-vdW-DF2's lattice (a = 3.226, c = 7.858 Å), and is 8.4 Å thick, with its lowest 57% of atoms held and Si outermost. In rev-vdW-DF2 it had the lowest surface energy of 19 endings of 9 low-index faces that aren't polar, each in its smallest cell, at chemical potentials midway between those of the film's equilibria with its two neighbouring solids. In rev-vdW-DF2's tests of this slab with Cl, CO and an adatom, a finer k-mesh than the energies' moved an energy of adsorption by up to 0.005 eV (0.3%), a wider cell (where the site was the same) by 0.04 eV (2.4%), and more held layers by 0.09 eV (5.5%), where the percentages are of those energies' mean size. Its outer atoms shift off their symmetric places, in patterns that lie within 0.02 eV a cell of one another. The film is taken to be this form of the crystal, though it may grow in another, or be amorphous.", "method": "Plane-wave PAW DFT in our DFT code. rev-vdW-DF2 made the structures and vibrations, from starts that learned potentials proposed, and r²SCAN+rVV10, optB88-vdW and RPBE are single points on those structures. optB88-vdW is close kin to rev-vdW-DF2, so their agreement shows little. RPBE has no dispersion, so it binds large fragments too weakly, to the slab and to each other. A star marks what is adsorbed. Energies are electronic, with no zero-point energy unless they say so. PET-MAD ran with D3 dispersion. The slab is W24Si60, with its lowest 48 atoms held, in a cell of 1.24 nm² by 25 Å, with a dipole correction. Its k-mesh is 2×2 shifted for structures and 3×3 for energies, which are extrapolated from a Gaussian smearing of 0.2 eV. Each energy had a search for lower electronic states. rev-vdW-DF2's also tested for a magnet, and the other methods have spin only where it found one. In a bond or a structure the slab's atoms are marked (s) and the layer's (l), and z is from the slab's highest atom under the layer alone. Atoms count as bonded within 1.22 times the sum of their covalent radii plus 0.1 Å, and hollows of different stacking aren't told apart. Wavenumbers are with the slab held still, so by the reduced mass the stretch of a bond to one of its atoms is too low, by up to about half where that atom is much the lighter. The layer is held still too, so the stretch of a heavy atom's bond to one of its light atoms can be several times too low. The layer's copies are spectators, and whatever the equation names is added to them. Every structure has that same count, which stay whole on the slab but are arranged anew, and its energy is taken against the layer alone, as its own search arranged it, which needn't be the lowest way. What is added can squeeze the spectators into the rest of a small cell, which can cost more than on a wide face at this coverage. Only a metal atom that is added, bare or in a complex, may bond to spectators, and not if one of its ligands is their like. Any other bond to one counts as another species, and so as another step. Whether such a layer would form, or last at a process's temperature, isn't tested here.", "the_layer_alone_in_rev-vdW-DF2": {"copies_by_their_bonds": {"O to 2 Si": 12, "O to 1 Si and 1 W": 3, "O to 2 Si and 1 W": 3}, "copies_under_a_slab_atom": 3, "it_rebuilds_the_face": "It moves atoms of the slab by up to about 1.5 Å."}, "known_errors": ["Against 9 binding energies of H, O and small molecules on Ru, Rh and Ir, derived from measurements, the mean absolute error was 0.33 eV (29% of the mean size) in rev-vdW-DF2, 0.49 (43%) in r²SCAN+rVV10, 0.33 (29%) in optB88-vdW and 0.29 (25%) in RPBE. In rev-vdW-DF2, all of them were too strong. RPBE's error is mostly that of NH₃ and two alkanes, which it binds too weakly or not at all. In rev-vdW-DF2, 7 differences between them of over 0.2 eV (0.61 on average) were 25% off, and 100% had the right sign. So rev-vdW-DF2 missed our pass mark (0.2 eV and 25%, with differences under 50% off and 85% right in sign). Trends between faces are barely tested. No measured case had a halogen, a precursor or a large ligand, or was on Mo or a compound.", "That check is of clean faces. Among spectators only two values were checked, water's binding among O on Ru and CO's barrier to burning among O on Rh (with 0.44 of a layer, against the measured 0.5), and the mean absolute error was 0.18 eV (20% of the mean size) in rev-vdW-DF2, 0.33 (37%) in r²SCAN+rVV10, 0.18 (21%) in optB88-vdW and 0.27 (30%) in RPBE. These are too few for a pass.", "A lower arrangement may exist. A fragment that is no step's reactant has seldom had such a start.", "Of 161 random states and tops on covered faces, a search twice as long from another seed found one lower by over 0.1 eV for 29 (18%), by 1.12 eV at most, and only a higher one for 25. It found one for 1 of the 2 that had none.", "In 14 random cases with no spin in the narrower cells, VASP's r²SCAN+rVV10 gave the saddles' heights over their two ends within 0.008 eV of this program's on average (1.0% of their mean size), and 0.04 eV at worst."], "search": "The learned potential PET-MAD relaxed 124 starts, and then 96 changes to the lowest. Some were set aside, as it bonded to a spectator (72 starts); one of the slab's atoms left its site (19 starts); two spectators came within bonding distance (12 starts); it broke up (3 starts). Another learned potential relaxed the lowest again. DFT relaxed 3 of the proposed structures.", "reaction": "SiH4(g) + HCl(g) → SiCl* + 2.5 H2(g)", "its_energy_eV": {"covered": {"rev-vdW-DF2": -0.5, "r²SCAN+rVV10": -0.72, "optB88-vdW": -0.14, "RPBE": 0.45, "range": "1.17 eV, 259% of their mean size (0.58 eV without RPBE)", "signs": "differ, but only by RPBE's"}, "clean": {"rev-vdW-DF2": -1.12, "r²SCAN+rVV10": -1.16, "optB88-vdW": -1.08, "RPBE": -0.64}}, "rise_from_the_clean_face_eV": {"rev-vdW-DF2": 0.63, "r²SCAN+rVV10": 0.44, "optB88-vdW": 0.93, "RPBE": 1.09, "range": "0.65 eV, 84% of their mean size (0.49 eV without RPBE)", "signs": "agree"}, "in_rev-vdW-DF2": {"bonded": "Si to 3 Si and 1 W", "bonded_on_the_clean_face": "Si to 2 Si and 1 W", "bonds_to_the_slab_Å": {"Si1–Si(s)": [2.33, 2.44, 2.53], "Si1–W(s)": [2.44]}, "own_bonds_Å": {"Si1–Cl2": 2.06}, "bader_charge_e": -0.04, "bader_charges_e": {"Si1": 0.65, "Cl2": -0.68}, "work_function_eV": {"the_layer_alone": 6.02, "with_it": 6.07}, "wavenumbers_cm-1": "66 102 199 209 355 558", "to_the_nearest_spectators_Å": ["Si1–O(l) 3.08", "Si1–O(l) 3.10", "Si1–O(l) 3.46"], "structure_Å": "Si1 0.00 0.00 -0.25; Cl2 -0.36 0.32 1.75; Si(s) -0.72 0.78 -2.45; W(s) 1.81 -0.11 -1.88; Si(s) -1.85 -1.06 -1.19; Si(s) 1.32 -2.15 -0.46; O(l) 0.88 2.85 0.50; O(l) -3.09 -0.22 -0.40; O(l) 0.30 -3.45 -0.37"}, "notes_on_the_results": {"doubts": ["SiCl*, with the layer, moves an atom of the slab by about 1.93 Å, so it doesn't simply lie on the face as that was cut."]}, "run_times": ["a search for a fragment's layers with the learned potential PET-MAD (113 atoms): 4,256 s on 16 vCPUs (AMD EPYC).", "anneals by molecular dynamics, and relaxations with a learned potential, and not DFT (102 atoms): 132 s on one shared H100.", "relaxations with a learned potential, and not DFT, 2 runs (102 to 104 atoms): 1 to 3 s each on one shared H100.", "rev-vdW-DF2 relaxation of a slab in our DFT code, 7 runs (102 to 104 atoms): 80 to 410 s each on 16 vCPUs (AMD EPYC, Intel Xeon).", "rev-vdW-DF2 single point on a slab in our DFT code, with a search for lower electronic states, 3 runs (102 to 104 atoms): 31 to 380 s each on 16 vCPUs (AMD EPYC).", "a search for a fragment's poses with the learned potential PET-MAD (86 atoms): 161 s on 16 vCPUs (AMD EPYC).", "a search for a fragment's poses among spectators with the learned potential PET-MAD (104 atoms): 1,263 s on 16 vCPUs (Intel Xeon).", "r²SCAN+rVV10 single point on a slab in our DFT code, with a search for lower electronic states, 2 runs (102 to 104 atoms): 130 to 143 s each on 16 vCPUs (AMD EPYC).", "optB88-vdW single point on a slab in our DFT code, with a search for lower electronic states, 2 runs (102 to 104 atoms): 36 to 57 s each on 16 vCPUs (AMD EPYC).", "RPBE single point on a slab in our DFT code, with a search for lower electronic states, 2 runs (102 to 104 atoms): 41 to 45 s each on 16 vCPUs (AMD EPYC).", "rev-vdW-DF2 force constants of an adsorbate by finite differences in our DFT code (104 atoms): 152 s on 16 vCPUs (AMD EPYC)."]}